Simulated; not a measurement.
{"formula": "AgGaSe2", "space_group": "I-42d", "property": "point defect", "of": {"defect": "Ga vacancy"}, "method": {"name": "r²SCAN supercell at one k-point, searched from several starting structures in PBEsol, corrected for its size, and set against HSE06's band edges", "program": "VASP 6.6.1, with our DFT code for the band edges and the permittivity, and pydefect 0.10.1 for the correction", "known_error": "This sort of defect wasn't checked systematically, but donors' levels deeper than 0.1 eV were 0.4 eV from measured ones on average, and anion vacancies' 0.6 eV; formation energies were 0.5 eV off for Schottky and Frenkel pairs, nearly all in halides, and a like calculation of neutral oxygen vacancies was 0.8 eV off."}, "notes": ["The remaining notes are on the crystal's structure and ground state.", "r²SCAN puts Cu's and Ag's filled d levels too high, so such a compound's gap is typically 0.6 to 1.1 eV too narrow, and can close."], "caution": "Some of these results are doubtful; see the notes after them.", "structure": {"cell": {"a": 6.016, "c": 10.995}, "sites": [["Ag", "4a", 0, 0, 0], ["Ga", "4b", 0, 0, 0.5], ["Se", "8d", 0.2823, 0.25, 0.125]], "relaxed_in": "r²SCAN", "starting_structure": "a measured one from the Crystallography Open Database"}, "values": {"host_band_gap_eV": 1.4, "stable_charges": null, "transition_levels": [{"charges": "+2/-1", "above_valence_band_eV": null, "below_conduction_band_eV": null}, {"charges": "-1/-2", "above_valence_band_eV": null, "below_conduction_band_eV": null}, {"charges": "-2/-3", "above_valence_band_eV": null, "below_conduction_band_eV": null}], "formation_energy_with_fermi_level_at_valence_band_top_eV": {"+2": 1.89, "+1": 2.12, "-1": null, "-2": 3.17, "-3": 4.39}, "formation_energy_with_fermi_level_in_mid_gap_eV": null, "growth_for_these_energies": {"favours_the_defect": "most", "chemical_potentials_from_elements_at_0_K_eV": {"Ga": -1.9}, "in_equilibrium_with": ["solid AgSe₂ (structure by analogy)"]}, "opposite_growth": {"chemical_potentials_from_elements_at_0_K_eV": {"Ga": -0.6}, "in_equilibrium_with": ["elemental Ag", "solid GaSe from the Materials Project"], "adds_to_formation_energy_eV": 1.3}, "unpaired_electrons": {"+2": 1, "-1": null, "-2": null, "-3": 0}}, "ground_state": {"method": "r²SCAN", "program": "our DFT code", "energy_above_hull_meV_per_atom": 0, "magnetic_order": "none"}, "notes_on_the_results": {"notes": ["Charges from +3 to −3 were calculated, in a supercell of 48 atoms whose images lie 11.0 Å apart. There, at one mean-value k-point, away from Γ, VASP relaxed 40 defect structures with PBEsol, and then, with r²SCAN, the best at each charge that the defect held. A relaxation stops, often at its first step in the second functional, once it is predicted to gain under 4 meV more in the first or 8 meV in the second, and that gain is counted. One that runs out of steps may have up to 50 meV left. The size correction (after Kumagai and Oba) uses a static permittivity of 10.6.", "Aligned by the mean electrostatic potential, HSE06's valence-band top lies 0.36 eV below r²SCAN's, and its conduction-band bottom 0.23 eV above r²SCAN's, whose gap is 0.81 eV with the supercell's settings. Unless it is said below, a deep level stays put while those edges move, so its depth changes by that edge's shift.", "At a charge of −3, its 4 nearest Se (at first 2.42 Å away) move about 0.2 Å inwards. At a charge of −2, with one unpaired electron and 38% of the atoms' spin on three Se, its 4 nearest Se (at first 2.42 Å away) move about 0.2 Å inwards. At a charge of −1, its 4 nearest Se (at first 2.42 Å away) move about 0.2 Å inwards. At a charge of +2, with one unpaired electron and 74% of the atoms' spin on four Se, one Se atom nearby moves 2.7 Å, into the empty site, and then has 3 Se at 2.49 to 2.53 Å.", "At a charge of 0 and −1 at least one starting structure didn't settle, or rearranged the whole cell, and is left out. At a charge of −1 or above, the vacancy's holes can bond the anions around it in many ways. So further starting structures brought those anions together, or moved one towards the empty site. The most promising new structures, if any, were also relaxed in r²SCAN, and count where it finds them clearly lower. A still lower one isn't ruled out.", "This method gives each carrier all of its band edge's move from r²SCAN to HSE06, or none of it, though a carrier may really take a part. Carriers that several atoms near the defect share are given none, which may leave the calculated state too low at a charge of +3, +2, 0, −1 and −2. Carriers in a wide orbital are given all of it, which raises the calculated state by 0.4 eV at a charge of 0, and may be too much. So the energy at a charge of +3, 0 or −1 turns on that, and isn't settled. That leaves the list of stable charges and the levels (+2/−1) and (−1/−2) unsettled.", "With the Fermi level at the conduction-band bottom, Ag on Ga's site and a distant vacancy of Ag together seem to cost less, so there this vacancy may turn into such a pair.", "The size correction reaches 2.0 eV, so the energy at a charge of −3 is less sure. At a charge of +2 it has in effect become Se on Ga's site beside a vacancy of Se. No barrier to that change was calculated, so a plain vacancy may persist, with other levels. Only the nearest neighbours are listed, so longer bonds may be left out.", "Separate calculations, on this crystal or similar ones, suggest that, at a charge of 0, −1 or −2, the vacancy may have a lower structure than this search found, in which an atom of another element has left its own site for the empty one. So the values that this is estimated to change most aren't given, and others may be off by some tenths of an eV. The other values and notes are for the structures that were found, which may persist behind a barrier that wasn't calculated."]}, "run_times": {"this_property": ["Our DFT code, r²SCAN single point (8 atoms, 75 k-points): 5 s on 4 vCPUs (Intel Xeon 6975P-C).", "Our DFT code, HSE06 single point with band energies (8 atoms, 75 k-points, bands at 2 k-points): 47 s on 16 vCPUs (AMD EPYC).", "Our DFT code, r²SCAN single point with band energies (8 atoms, 5×5×5 k-mesh, bands at 4 k-points): 12 s on 4 vCPUs (AMD EPYC).", "Our DFT code, r²SCAN DFPT Γ-point phonons, permittivity and Born charges with their ground state (8 atoms, 5×5×5 k-mesh, further k-points of its own for the field's response): 45 s on 16 vCPUs (AMD EPYC).", "pydefect, finite-size charge corrections, 51 runs: 2 to 4 s each on 4 vCPUs, summing to 2.1 min.", "Its runs, timed or not, include those on the perfect crystal, and any on an element, but not those behind its hull of competing phases."]}}